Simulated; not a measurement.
{"formula": "InAlF4", "space_group": "C2/c", "property": "dielectric response", "method": {"name": "r²SCAN perturbation theory, at 0 K", "program": "dft", "known_error": "In our tests against measurements, in r²SCAN, electronic permittivities of main-group and closed-shell compounds were typically 4% too high (65 crystals)."}, "notes": ["The indices and the reflectance, at normal incidence, hold well below the gap and above the vibrations, and the polarisability is by Clausius and Mossotti's relation. A single permittivity is a mean over directions, and the single index and the reflectance follow from the mean electronic permittivity. The principal indices are listed lowest first, and the birefringence is their spread.", "Tensors have x along a and y in the plane of a and b, and a Born tensor is that of the atom at its site's listed position, with a row for each direction of the field. An element's sites are numbered in the structure's order.", "The listed frequencies are harmonic, at Γ and transverse, with each degenerate set given once, and a negative one is imaginary. Stability away from Γ wasn't calculated.", "The remaining notes are on the crystal's structure and ground state.", "The gap of a halide in r²SCAN is typically 25 to 35% too narrow, by our tests."], "caution": "Some of these results are doubtful; see the notes after them.", "values": {"static_permittivity": null, "electronic_permittivity": 3.3, "ionic_permittivity": null, "refractive_index": 1.82, "principal_refractive_indices": [1.643, 1.851, 1.941], "birefringence": 0.298, "reflectance_below_the_gap": 0.084, "electronic_polarisability_Å3_per_formula_unit": 8.33, "static_permittivity_tensor": null, "electronic_permittivity_tensor": [[2.84, 0, -0.36], [0, 3.43, 0], [-0.36, 0, 3.62]], "born_charges_e": [{"site": "In", "mean": 1.99, "tensor": [[1.72, 0, -0.07], [0, 2.45, 0], [-0.08, 0, 1.81]]}, {"site": "Al", "mean": 3.21, "tensor": [[3.57, 0.1, 0.23], [-0.07, 3.0, 0.03], [0.18, 0.05, 3.07]]}, {"site": "F1", "mean": -1.43, "tensor": [[-1.52, 0.28, -0.07], [0.38, -1.55, 0.2], [-0.05, 0.18, -1.22]]}, {"site": "F2", "mean": -1.17, "tensor": [[-1.13, 0.16, 0], [0.17, -1.17, -0.38], [0, -0.35, -1.22]]}], "infrared_active_frequencies_cm-1": [-37, 59, 99, 197, 201, 218, 239, 286, 296, 318, 326, 396, 526, 529, 572, 585, 631, 633], "permittivity_that_each_adds": null, "other_optical_frequencies_cm-1": [33, 59, 67, 88, 121, 139, 209, 220, 336, 343, 350, 396, 438, 506, 633], "highest_polar_longitudinal_frequency_cm-1": 757}, "structure": {"cell": {"a": 13.576, "b": 4.956, "c": 5.133, "beta": 111.31}, "sites": [["In", "4e", 0, 0.2401, 0.25], ["Al", "4c", 0.25, 0.25, 0], ["F", "8f", 0.1158, 0.3527, 0.8809], ["F", "8f", 0.219, 0.0267, 0.6956]], "relaxed_in": "r²SCAN", "starting_structure": "a calculated one from the Alexandria database"}, "ground_state": {"method": "r²SCAN", "program": "dft", "energy_above_hull_meV_per_atom": 22, "magnetic_order": "none"}, "notes_on_the_results": {"notes": ["The static permittivity is too unsure to count as a result. A vibration at Γ is imaginary, at 37i cm⁻¹, so in r²SCAN the crystal would distort, unless zero-point motion or heat holds it. The ions' response holds only at a minimum. Moving the atoms along the vibration at 37i cm⁻¹ would lower the space group to Cc. From the electrons and the real vibrations alone, the static permittivity would be 25.1 along b, and from 6.84 to 10.7 in the plane of a and c, with a mean of 14.2. That leaves out a polar vibration that came out imaginary or at zero, so a real crystal's value may be far higher for a field along that vibration's dipole.", "The lowest optical vibration's kinetic energy is 47% In, 41% F and 12% Al, and the highest one's 100% F.", "By site, the lowest vibration's kinetic energy is 47% In, 23% F1, 18% F2 and 12% Al.", "The structure's symmetry forbids piezoelectricity."]}, "run_times": {"this_property": ["r²SCAN DFPT Γ-point phonons, permittivity and Born charges with their ground state (12 atoms, 60 k-points, further k-points of its own for the field's response): 32 s on 16 vCPUs (AMD EPYC)."]}}